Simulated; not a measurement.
{"title": "Dissociative adsorption, on bare TiN(100): SiH₂(NEt₂)₂ dissociates at its bond to NEt₂", "sort": "dissociative adsorption", "process": "Steps of this sort occur in chemical vapour and atomic layer deposition. These molecules and this surface are one of many combinations that were calculated for comparison, and need not be a working process.", "equation": "SiH₂(NEt₂)₂ → SiH₂(NEt₂)* + NEt₂*", "notation": "A star marks what is bound to the surface. NEt₂ is diethylamido.", "surface": "bare TiN(100)", "molecules": ["SiH₂(NEt₂)₂, bis(diethylamino)silane (BDEAS)"], "series": [{"series": "on several surfaces: SiH₂(NEt₂)₂ dissociates at its bond to NEt₂", "what_changes": "the surface", "here": "bare TiN(100)"}, {"series": "on bare TiN(100): SiH₂L₂ dissociates at its bond to L", "what_changes": "the ligand L", "here": "NEt₂"}], "method": {"slab": "The slab was cut from the bulk crystal, with 4 atomic layers. The lowest 2 are held at the bulk's places. The cell has r²SCAN+rVV10's own lattice constants. For this record DFT relaxed all but the 52 held atoms of the slab's 104 (Ti₅₂N₅₂), in a periodic cell of 10.77 by 10.77 Å at 90° (1.16 nm²) that is 25 Å high.", "dft": "Plane-wave PAW DFT in our DFT code, with a cutoff of 510 eV (around which the plane waves fade out), a 3×3 mesh of k-points centred on Γ, Gaussian smearing of 0.2 eV and a dipole correction. Each gas is one molecule in a box, at the same cutoff. Structures were converged on r²SCAN+rVV10's own forces, to 0.03 eV/Å unless a doubt says otherwise, by our optimiser, in which a learned potential only chooses the next point. Each energy is then a single point with a search for lower electronic states, magnetic ones included. The values in rev-vdW-DF2 and RPBE are such single points on r²SCAN+rVV10's structures, and not those methods' own minima or saddles. RPBE has no dispersion term, so can put a state that dispersion binds, as it does a large adsorbed molecule, far too high.", "search": "Paths were searched with the potential PET-MAD (PET-MAD-S 1.6, learned from r²SCAN without spin), with D3(BJ) added. From 8 choices of reacting atoms it relaxed 224 poses with the bonds half made, tried to climb from 44 of them to saddles, and drove the bonds from 20 other starts, and found 14 paths, repeats included. The choices were of these sorts: with the molecule's Si brought to an N atom bonded to five Ti, and its N to a Ti atom bonded to five N; over one Ti atom; with the molecule's Si brought to a Ti atom bonded to five N, and its N to a Ti atom bonded to five N; with only the ligand brought to a Ti atom bonded to five N. A second learned potential made 188 further searches for saddles and relaxed 200 poses of the adsorbed gas. The path that is given began as the second potential's proposal. 5 of the lowest paths were then tried in DFT. The record gives one that runs downhill from the gas if there is one, and otherwise the lowest, preferring those without side reactions. Each saddle has a negative curvature in DFT, and was followed down on both sides. A lower path, or another reaction altogether, may exist. Any barrier between the gas and the path's start wasn't searched for in DFT.", "zero_point_terms": "They are harmonic, from the vibrations of 17 atoms at and around the reacting bonds, with all the others held. Each is for r²SCAN+rVV10's own states, and needn't suit a method whose value is between others. None is given for a value whose free molecule isn't wholly among those atoms. ", "warnings": "The optimiser's points go through the program's interface for dynamics, which can warn of a trajectory's energy whenever the search jumps to an unrelated structure. A real change of electronic state at a given structure shows against its single point, and is then listed as a doubt."}, "known_errors": ["This sort of step missed our check against measurements. Against 10 barriers from the gas to the dissociation of H₂, CH₄ and NH₃ on elemental metals, derived from experiments, r²SCAN+rVV10 was off by 0.34 eV on average (55% of their mean size), and too low in 9. Of 24 differences over 0.3 eV between those cases, r²SCAN+rVV10 had the right sign in 24, and was off by 0.26 eV (35%) on average. Most of the references are for a rigid face, where ours relaxes. That of H₂ on Ru is on the way in from the gas, where ours is a later saddle. No precursor was checked.", "In 97 random steps of this kind, searched with one potential, a second search with twice the tries found a path more than 0.1 eV lower, or one with no barrier, in 16, where barriers averaged 0.9 eV. Three slower ones hadn't ended, and neither search can find a mechanism that wasn't among its routes.", "On our structures, mostly of non-metals, VASP's single points repeated 133 of r²SCAN+rVV10's barriers to 0.008 eV on average (1% of their mean size), and 159 reaction energies to 0.012 eV (1%). A finer k-mesh moved such values by under 0.01 eV on average (under 1%), and by 0.17 eV at most.", "Reactions weren't tested so.", "Energies are electronic ones, extrapolated to no smearing, with no zero-point, thermal or entropy terms and no spin–orbit coupling. They hold for this slab and coverage, and the slab's size wasn't varied for this case."], "doubts": ["Some of these results are doubtful; see the notes after them."], "reacting_bonds": {"site_and_mechanism": "with only the ligand brought to a Ti atom bonded to five N", "bonds_to_break": ["Si105–N110"], "pairs_that_the_search_drew_together": ["N110–Ti90"]}, "outcome": "One saddle was found on the path.", "values": [{"quantity": "barrier", "definition": "The energy of the saddle less that of the adsorbed complex. The path itself starts 0.39 eV above the latter, and no barrier between those two was calculated.", "eV": {"r²SCAN+rVV10": 1.56, "rev-vdW-DF2": 1.47, "RPBE": 1.4}, "agreement": "The slab's 2 methods with dispersion span 0.09 eV, or 6% of r²SCAN+rVV10's value.", "zero_point_term_to_add_eV": {"r²SCAN+rVV10": -0.09}}, {"quantity": "saddle's energy from the gas", "definition": "The energy of the saddle less that of the reactants apart. It's negative where the saddle lies below the gas's level.", "eV": {"r²SCAN+rVV10": -1.18, "rev-vdW-DF2": -0.85, "RPBE": 1.62}, "agreement": "The slab's 2 methods with dispersion agree on the sign, and span 0.33 eV, or 28% of r²SCAN+rVV10's value. RPBE, without dispersion, has the opposite sign to r²SCAN+rVV10."}, {"quantity": "reverse barrier", "definition": "The energy of the saddle less that of the path's end.", "eV": {"r²SCAN+rVV10": 0.35, "rev-vdW-DF2": 0.32, "RPBE": 0.47}, "agreement": "The slab's 2 methods with dispersion span 0.03 eV, or 9% of r²SCAN+rVV10's value.", "zero_point_term_to_add_eV": {"r²SCAN+rVV10": -0.01}}, {"quantity": "largest rise", "definition": "Each method's own largest rise from one state to a later one, between the reactants and the products, among the states that it calculated. In r²SCAN+rVV10 it's from the adsorbed complex to the saddle.", "eV": {"r²SCAN+rVV10": 1.56, "rev-vdW-DF2": 1.47, "RPBE": 1.62}, "agreement": "The slab's 2 methods with dispersion span 0.09 eV, or 6% of r²SCAN+rVV10's value.", "zero_point_term_to_add_eV": {"r²SCAN+rVV10": -0.09}}, {"quantity": "adsorption energy", "definition": "The energy of the adsorbed complex less that of the reactants apart. It's negative where the gas binds, before it reacts. Only places near the reacting sites were searched.", "eV": {"r²SCAN+rVV10": -2.74, "rev-vdW-DF2": -2.31, "RPBE": 0.22}, "agreement": "The slab's 2 methods with dispersion agree on the sign, and span 0.43 eV, or 16% of r²SCAN+rVV10's value. RPBE, without dispersion, has the opposite sign to r²SCAN+rVV10."}, {"quantity": "reaction energy", "definition": "The energy of the path's end less that of the reactants apart. It's negative where the step releases energy. The product is the minimum in which this path ends, and may not be the lowest.", "eV": {"r²SCAN+rVV10": -1.53, "rev-vdW-DF2": -1.17, "RPBE": 1.16}, "agreement": "The slab's 2 methods with dispersion agree on the sign, and span 0.36 eV, or 24% of r²SCAN+rVV10's value. RPBE, without dispersion, has the opposite sign to r²SCAN+rVV10."}], "notes": ["A separate search over sites and conformers found no product of this equation alone that lies more than 0.05 eV below this path's.", "No rate is given, since the barrier or the vibrations that were calculated don't support one.", "rev-vdW-DF2's values are less sure, since the program warned of the saddle, the path's end and the adsorbed complex (density in vacuum).", "RPBE's values are less sure, since the program warned of the saddle, the path's end and the adsorbed complex (density in vacuum)."], "states": {"about": "All of these are r²SCAN+rVV10's, unless a key names another method. An atom's number is its place in the cell, and a bonded neighbour is any atom within about 1.3 times the sum of the covalent radii, which at a saddle can be a mere contact. Energies count from the surface before the step, with any arriving gas far away. An imaginary wavenumber is from DFT's curvature along a direction that the optimiser's model gave, so its size is a lower limit. Where a molecule has no bound empty level, its LUMO is a state of its box. A d band's centre is taken from 10 eV below the Fermi level to 5 eV above. The dipole is the whole cell's, and is positive where its positive end is on top.", "in_order": [{"state": "the surface before the step", "is": "a minimum", "bonded_neighbours_Å": {"Ti90": "N77 2.00, N99 2.12, N100 2.12, N98 2.12, N103 2.12"}, "bader_charges_e": {"Ti90": 1.84}, "work_function_eV": 2.79, "d_band_centres_from_the_fermi_level_eV": {"Ti90": 0.6}, "dipole_e_Å": -0.14}, {"state": "the arriving gas", "is": "a molecule of SiC₈H₂₂N₂", "lengths_Å": {"Si105–N110": 1.71}, "bonded_neighbours_Å": {"Si105": "H106 1.49, H107 1.49, N110 1.71, N125 1.71", "N110": "C111 1.45, C109 1.46, Si105 1.71"}, "bader_charges_e": {"Si105": 3.02, "N110": -1.55}, "homo_lumo_gap_eV": {"r²SCAN+rVV10": 4.79}}, {"state": "the adsorbed complex", "is": "a minimum off the path, the lowest that was found with the gas whole, which may lie at another site", "energy_eV": -2.74, "lengths_Å": {"Si105–N110": 1.81, "Si105–N95": 1.75, "H107–Ti86": 2.0}, "bonded_neighbours_Å": {"Ti86": "H107 2.00, N93 2.03, N73 2.05, N94 2.11, N99 2.15, N95 2.21", "N95": "Si105 1.75, Ti61 2.12, Ti83 2.21, Ti86 2.21, Ti82 2.24, Ti87 2.24", "Si105": "H106 1.60, H107 1.60, N95 1.75, N110 1.81, N125 1.81", "H107": "Si105 1.60, Ti86 2.00", "N110": "C109 1.48, C111 1.48, Si105 1.81, Ti87 2.49"}, "bader_charges_e": {"Ti86": 1.84, "N95": -2.07, "Si105": 3.04, "H107": -0.7, "N110": -1.47, "sum over the atoms from the gas": 0.09}, "work_function_eV": 2.34, "dipole_e_Å": 0.13, "other_bonds_since_the_reactants": "Ti82–N125, Ti83–H106, Ti86–H107, Ti87–N110 and N95–Si105 formed"}, {"state": "the path's start", "is": "a minimum", "energy_eV": -2.36, "lengths_Å": {"Si105–N110": 1.82, "N110–Ti90": 2.54}, "other_bonds_since_the_reactants": "Ti81–H106, Ti82–N125, Ti91–H107 and N103–Si105 formed"}, {"state": "the saddle", "is": "a saddle", "energy_eV": -1.18, "lengths_Å": {"Si105–N110": 3.55, "N110–Ti90": 2.17}, "imaginary_wavenumber_per_cm": 83, "bonded_neighbours_Å": {"Ti90": "N99 2.00, N100 2.09, N110 2.17, N77 2.19, N98 2.19, N103 2.29", "Si105": "H107 1.47, H106 1.53, N103 1.71, N125 1.77, Ti81 2.71", "N110": "C111 1.46, C109 1.46, Ti90 2.17"}, "bader_charges_e": {"Ti90": 1.93, "Si105": 2.96, "N110": -1.18, "sum over the atoms from the gas": 0.08}, "work_function_eV": 2.46, "dipole_e_Å": 0.05, "other_bonds_since_the_reactants": "Ti81–Si105, Ti81–H106, Ti82–N125 and N103–Si105 formed"}, {"state": "the path's end", "is": "a minimum", "energy_eV": -1.53, "lengths_Å": {"Si105–N110": 4.76, "N110–Ti90": 3.55}, "bonded_neighbours_Å": {"Ti90": "N77 1.99, N99 2.00, N100 2.11, N98 2.14, N103 2.24", "Si105": "H107 1.49, H106 1.53, N103 1.70, N125 1.75, Ti81 2.72", "N110": "C109 1.44, C111 1.45, Ti87 1.98"}, "bader_charges_e": {"Ti90": 1.81, "Si105": 2.96, "N110": -1.18, "sum over the atoms from the gas": 0.15}, "work_function_eV": 2.37, "dipole_e_Å": 0.11, "other_bonds_since_the_reactants": "Ti81–Si105, Ti82–N125, Ti87–N110 and N103–Si105 formed"}]}, "structures": {"about": "Positions in Å of the reacting groups and the atoms that hold them, with the vacuum along +z. The slab is periodic in its plane, so two bonded atoms may be printed a cell apart. The minima and saddles are r²SCAN+rVV10's.", "the path's start": "N77 5.80 3.32 10.25; Ti81 8.29 1.57 12.28; Ti82 10.06 4.16 12.32; Ti87 3.29 4.98 12.23; Ti90 5.68 3.31 12.30; Ti91 7.45 5.89 12.29; N98 6.20 1.23 12.36; N99 3.71 2.89 12.41; N100 5.37 5.39 12.36; N103 7.87 3.73 12.38; Si105 7.86 3.72 14.14; H106 8.20 2.18 14.20; H107 7.55 5.28 14.19; C108 6.64 1.01 15.70; C109 5.69 2.16 15.42; N110 6.19 3.42 14.79; C111 5.52 4.55 15.49; C112 4.00 4.62 15.36; H113 7.01 0.52 14.80; H114 7.51 1.32 16.29; H115 6.09 0.27 16.29; H116 4.86 1.77 14.81; H117 5.25 2.44 16.38; H118 5.78 4.48 16.56; H119 5.94 5.48 15.12; H120 3.57 5.09 16.24; H121 3.53 3.64 15.24; H122 3.71 5.25 14.52; C123 10.02 2.87 16.90; C124 10.31 3.03 15.41; N125 9.54 4.09 14.74; C126 9.74 5.40 15.41; C127 11.20 5.81 15.56; H128 8.94 2.78 17.07; H129 10.38 3.72 17.49; H130 10.50 1.97 17.28; H131 11.38 3.22 15.26; H132 10.09 2.09 14.89; H133 9.23 6.15 14.82; H134 9.27 5.40 16.41; H135 11.73 5.22 16.31; H136 11.75 5.66 14.62; H137 11.27 6.86 15.85", "the saddle": "N77 5.80 3.32 10.29; Ti81 8.28 1.54 12.28; Ti82 10.09 4.18 12.32; Ti87 3.31 4.95 12.31; Ti90 5.60 3.36 12.47; Ti91 7.45 5.90 12.24; N98 6.18 1.25 12.41; N99 3.68 2.84 12.26; N100 5.41 5.44 12.28; N103 7.85 3.76 12.69; Si105 8.25 3.34 14.30; H106 8.41 1.82 14.38; H107 7.34 3.72 15.39; C108 5.02 1.90 15.86; C109 4.08 2.92 15.20; N110 4.75 3.93 14.39; C111 5.20 5.03 15.24; C112 4.10 6.00 15.66; H113 5.60 1.38 15.10; H114 5.71 2.38 16.55; H115 4.44 1.16 16.42; H116 3.37 2.37 14.56; H117 3.47 3.39 15.99; H118 5.69 4.65 16.16; H119 5.98 5.59 14.71; H120 4.51 6.78 16.31; H121 3.31 5.49 16.21; H122 3.65 6.48 14.79; C123 10.59 2.81 16.77; C124 10.85 3.13 15.30; N125 9.85 4.02 14.67; C126 9.72 5.33 15.37; C127 11.04 6.07 15.53; H128 9.60 2.36 16.90; H129 10.64 3.70 17.41; H130 11.34 2.10 17.12; H131 11.84 3.59 15.18; H132 10.85 2.21 14.72; H133 9.04 5.94 14.79; H134 9.27 5.19 16.36; H135 11.66 5.66 16.33; H136 11.65 5.99 14.62; H137 10.86 7.12 15.75", "the path's end": "N77 5.80 3.32 10.23; Ti81 8.29 1.53 12.26; Ti82 10.06 4.17 12.31; Ti87 3.30 5.00 12.55; Ti90 5.67 3.31 12.22; Ti91 7.44 5.91 12.22; N98 6.19 1.24 12.39; N99 3.71 2.88 12.35; N100 5.40 5.40 12.32; N103 7.84 3.75 12.55; Si105 8.02 3.40 14.21; H106 8.17 1.90 14.39; H107 6.87 3.86 15.04; C108 4.19 2.90 15.79; C109 3.09 3.87 15.35; N110 3.53 4.97 14.52; C111 4.25 5.99 15.26; C112 3.36 7.05 15.90; H113 4.69 2.47 14.92; H114 4.95 3.40 16.41; H115 3.77 2.08 16.38; H116 2.35 3.29 14.78; H117 2.57 4.23 16.25; H118 4.88 5.53 16.04; H119 4.97 6.48 14.58; H120 3.97 7.82 16.39; H121 2.70 6.62 16.64; H122 2.75 7.53 15.13; C123 9.77 2.80 16.96; C124 10.35 3.12 15.59; N125 9.54 4.06 14.78; C126 9.42 5.40 15.40; C127 10.76 6.07 15.63; H128 8.76 2.37 16.88; H129 9.71 3.68 17.60; H130 10.40 2.06 17.46; H131 11.34 3.55 15.70; H132 10.46 2.21 15.00; H133 8.82 6.02 14.72; H134 8.86 5.35 16.35; H135 11.26 5.67 16.52; H136 11.44 5.89 14.79; H137 10.64 7.14 15.77"}, "notes_on_the_results": {"doubts": ["In the saddle the molecule comes within 2.4 Å of its periodic image, so the values are those of a crowded layer.", "The program warned of the electronic state or energy of the path's start (density in vacuum).", "The program warned of the electronic state or energy of the saddle (density in vacuum).", "The program warned of the electronic state or energy of the path's end (density in vacuum).", "The program warned of the electronic state or energy of the adsorbed complex (density in vacuum)."]}, "run_times": ["search for the step's paths with the learned potential PET-MAD and D3(BJ) (137 atoms): 8,803 s on 16 vCPUs (AMD EPYC).", "first guesses at the step's saddles with the learned potential PET-MAD and D3(BJ) (137 atoms): 581 s on 16 vCPUs (AMD EPYC).", "searches for saddles and their ends with a learned potential, and not DFT, 3 runs (137 atoms): 19 to 441 s each on one shared H100.", "turning groups about their bonds, with no energies: 9 s on 4 vCPUs (Intel Xeon).", "relaxations with a learned potential, and not DFT, 2 runs (137 atoms): 44 to 76 s each on one shared H100.", "checks of the proposed structures with the learned potential PET-MAD and D3(BJ), 2 runs (137 atoms): 47 to 431 s each on 8 vCPUs (AMD EPYC, Intel Xeon).", "r²SCAN+rVV10 relaxation in our DFT code, with the learned potential PET-MAD choosing the steps, 9 runs (104 to 137 atoms): 171 to 804 s each on 16 vCPUs (AMD EPYC, Intel Xeon).", "r²SCAN+rVV10 single point in our DFT code, with a search for lower electronic states, 12 runs (104 to 137 atoms): 722 to 2,326 s each on 16 vCPUs (AMD EPYC, AMD EPYC 9755, Intel Xeon, Intel Xeon 6975P-C, Intel Xeon Platinum 8259CL).", "r²SCAN+rVV10 relaxation of a molecule in our DFT code, with the learned potential PET-MAD choosing the steps (33 atoms): 35 s on 16 vCPUs (AMD EPYC).", "r²SCAN+rVV10 single point of a molecule in our DFT code, with a search for lower electronic states (33 atoms): 39 s on 16 vCPUs (AMD EPYC).", "r²SCAN+rVV10 search for saddles and their ends in our DFT code, with the learned potential PET-MAD choosing the steps (137 atoms): 10,154 s on 16 vCPUs (Intel Xeon).", "search for the lowest product with the learned potential PET-MAD and D3(BJ) (137 atoms): 667 s on 16 vCPUs (AMD EPYC).", "rev-vdW-DF2 single point of a molecule in our DFT code, with a search for lower electronic states (33 atoms): 30 s on 16 vCPUs (AMD EPYC).", "RPBE single point of a molecule in our DFT code, with a search for lower electronic states (33 atoms): 17 s on 16 vCPUs (AMD EPYC).", "rev-vdW-DF2 single point in our DFT code, with a search for lower electronic states (104 atoms): 604 s on 16 vCPUs (AMD EPYC).", "RPBE single point in our DFT code, with a search for lower electronic states (104 atoms): 472 s on 16 vCPUs (AMD EPYC).", "rev-vdW-DF2 single points on 3 structures in our DFT code, with a search for lower electronic states (137 atoms): 1,717 s on 16 vCPUs (AMD EPYC).", "RPBE single points on 3 structures in our DFT code, with a search for lower electronic states (137 atoms): 1,096 s on 16 vCPUs (AMD EPYC).", "r²SCAN+rVV10 force constants by finite differences in our DFT code, 5 runs (33 to 137 atoms): 479 to 6,758 s each on 16 vCPUs (AMD EPYC)."]}